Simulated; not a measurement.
{"formula": "TlCuPaTe3", "space_group": "Cmcm", "property": "band gap", "method": {"name": "HSE06, without phonons or spin–orbit coupling", "program": "dft", "known_error": "We have no test on such magnets, and in our tests on four magnetic dioxides of actinides HSE06 missed the measured gap by 0.3 eV on average."}, "notes": ["Whether the gap is direct is judged in the zone of the magnetic cell, which is twice as large as the crystal's primitive cell and folds its bands.", "Spin–orbit coupling, which is left out, splits a partly filled f shell, and may change this gap markedly.", "The remaining notes are on the crystal's structure and ground state.", "Few compounds of Pa have been made, so a missing competing phase is likelier than usual.", "A partly filled 5f shell has several states in r²SCAN, and a calculation can end in one that is up to 0.1 eV per atom above the lowest, with another gap and another ranking of the magnetic orders.", "r²SCAN+rVV10 can choose the wrong magnetic order, or give one to a crystal that really has none."], "caution": "The crystal's structure or ground state is in some doubt; see the notes after the results.", "values": {"band_gap_eV": 1.76, "gap_type": "indirect", "least_direct_gap_eV": 1.8, "band_gap_with_spin_orbit_eV": null}, "structure": {"cell": {"a": 4.325, "b": 15.165, "c": 11.381}, "sites": [["Tl", "4c", 0, 0.2483, 0.25], ["Cu", "4c", 0, 0.532, 0.25], ["Pa", "4a", 0, 0, 0], ["Te", "4c", 0, 0.9281, 0.25], ["Te", "8f", 0, 0.3636, 0.5657]], "relaxed_in": "r²SCAN+rVV10", "starting_structure": "a calculated one from the Open Quantum Materials Database"}, "ground_state": {"method": "r²SCAN+rVV10", "program": "dft", "energy_above_hull_meV_per_atom": 0, "band_gap_eV": 0.68, "band_gap_with_spin_orbit_eV": 0.46, "magnetic_order": "antiferromagnetic"}, "notes_on_the_results": {"notes": ["HSE06 with spin–orbit coupling isn't set up here for magnets. The change that the coupling makes in r²SCAN+rVV10 would leave a gap of 1.54 eV, but what it does to this partly filled shell there needn't hold in HSE06.", "The remaining notes are on the crystal's structure and ground state.", "The ground state's moments on protactinium are the spins alone, without the orbital moments that spin–orbit coupling brings. The real moments on protactinium, and their order, may be quite different, or they may vanish.", "Against the structure on which the magnetic orders were first compared, the lowest one's relaxation strains the crystal by up to 2.7%.", "The ground state's band edges weren't searched for again with spin–orbit coupling, so its gap with that may be too wide."]}, "run_times": {"this_property": ["HSE06 single point with band energies, with its SCF unconverged, 2 runs (24 atoms, 12 k-points, bands at 9 k-points, spin-polarised): 4.8 to 11 min each on 32 vCPUs (Intel Xeon).", "PBEsol+U single point, 2 runs (24 atoms, 4 k-points, spin-polarised): 43 s to 12 min each on 4 vCPUs (Intel Xeon).", "PBEsol+U search for the lowest filling of the orbitals (24 atoms, 4 k-points, spin-polarised, light settings): 8.0 min on 4 vCPUs (Intel Xeon).", "HSE06 single point with band energies (24 atoms, 12 k-points, bands at 9 k-points, spin-polarised): 38 min on 32 vCPUs (Intel Xeon).", "Together these used 30 vCPU-hours."]}}